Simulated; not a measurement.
{"formula": "YNi2Cu4", "space_group": "I4/mmm", "property": "relaxed structure and formation energy", "method": {"name": "r²SCAN", "program": "dft", "known_error": "On alloys and other crystals with few anions or none in our tests, it missed measured formation enthalpies by 0.05 eV per atom and volumes by 1.5% on average. Its competing phases and elements may have used any of our builds. Put on one zero, their energies agreed within 0.13 meV per atom in nine of ten, but about one magnetic run in fifty ended in another state."}, "notes": ["A learned potential took the relaxation's first steps, and DFT finished it. No distortion of lower symmetry was looked for, except any that an order of spins or orbitals brings, so the crystal may be unstable against one.", "The hull is built from a list of measured and predicted phases of these elements, in the same method. Most of those were relaxed by a learned potential and then loosely by DFT, which in a few left the potential's cell as it was.", "In our tests the cohesive energies of 22 transition metals missed by 0.4 eV per atom on average, and a compound carries its elements' errors in proportion.", "The states at the Fermi level are averaged over about 0.1 eV.", "The formation energy is relative to hcp Y (ferromagnetic in r²SCAN, unlike the real metal; the moments lower that metal by about 40 meV per Y atom), ferromagnetic fcc Ni and fcc Cu.", "Our list of phases has no other structure of this formula, so none was compared."], "values": {"formation_energy_eV_per_atom": -0.139, "energy_above_hull_meV_per_atom": 69, "cohesive_energy_eV_per_atom": 4.28, "band_gap_eV": 0.0, "states_at_fermi_level_per_eV_per_atom": 0.43, "unenhanced_sommerfeld_coefficient_mJ_per_K2_per_mol_of_atoms": 1.02, "density_g_per_cm3": 8.21, "volume_Å3_per_atom": 13.3, "magnetic_order": "none", "dimensions_of_bonding": 3, "is_polar": false, "nearest_neighbours_Å": {"Ni–Ni": 2.4, "Cu–Cu": 2.41, "Y–Cu": 2.69}, "neighbours": {"Y": "12 Cu (4 at 2.69 and 8 at 2.95 Å)", "Ni": "2 Ni at 2.40 Å and 8 Cu at 2.56 Å", "Cu": "4 Cu (2 at 2.41 and 2 at 2.60 Å), 4 Ni at 2.56 Å and 3 Y (1 at 2.69 and 2 at 2.95 Å)"}, "shortest_distances_of_other_pairs_Å": {"Y–Ni": 3.34}, "lowest_mixture_of_other_formulas": [{"formula": "YNi2Cu3", "space_group": "P6/mmm", "share_of_atoms": 0.857, "formation_energy_eV_per_atom": -0.243, "structure_is_by_analogy": true}, {"formula": "Cu", "share_of_atoms": 0.143}], "energy_above_that_mixture_meV_per_atom": 69}, "structure": {"cell": {"a": 6.223, "c": 4.808}, "sites": [["Y", "2a", 0, 0, 0], ["Ni", "4d", 0, 0.5, 0.25], ["Cu", "8h", 0.3062, 0.3062, 0]], "relaxed_in": "r²SCAN", "before_relaxation": {"source": "a calculated one from the Alexandria database", "space_group": "I4/mmm", "cell": {"a": 6.303, "c": 4.854}, "sites": [["Y", "2a", 0, 0, 0], ["Ni", "4d", 0, 0.5, 0.25], ["Cu", "8h", 0.3062, 0.3062, 0]]}}, "notes_on_the_results": {"notes": ["No lower state came from starting with parallel or opposed spins."]}, "run_times": {"relaxation_and_ground_state": ["The learned potential PET-OMat, first guess at the structure, which DFT may not use (7 atoms): 8 s on 4 vCPUs (AMD EPYC).", "r²SCAN single point, 11 runs: from 6 s (7 atoms, 360 k-points, light settings) to 21 s (7 atoms, 10×10×10 k-mesh) on 4 vCPUs (AMD EPYC), summing to 2.3 min.", "r²SCAN single point (14 atoms, 180 k-points, spin-polarised, light settings): 10 s on 16 vCPUs (AMD EPYC).", "r²SCAN relaxation (7 atoms, 8×8×8 k-mesh, 5 steps): 24 s on 4 vCPUs (AMD EPYC).", "r²SCAN single point with band energies (7 atoms, 8×8×8 k-mesh, bands at 248 k-points): 26 s on 4 vCPUs (AMD EPYC).", "Together these used 16 vCPU-minutes."]}}